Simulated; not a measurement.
{"formula": "Au4GaBi2Sb", "space_group": "P2/m", "property": "Bader charges", "method": {"name": "r²SCAN, with Bader's analysis of the density", "program": "our DFT code", "known_error": "In our tests on over 100 crystals, our DFT code's and VASP's mean charges of an element differed by 0.01 e in the median, and by about 0.3 e at most, in perchlorates, where our DFT code's match a calculation with all the electrons."}, "notes": ["A Bader charge is not an oxidation state: in a salt it's usually smaller, and in an alloy it also counts how the atoms share the space.", "Our own script averages the atoms' charges, and gives any maximum of the density on a bond between two like atoms of a non-metal or metalloid to those atoms.", "Electrons between the atoms, as in an electride, count as an atom's unless the density has a maximum there.", "The values leave out spin–orbit coupling."], "values": {"mean_charges_e": {"Au": -0.62, "Ga": 0.62, "Bi": 0.64, "Sb": 0.56}, "mean_basin_volumes_Å3": {"Au": 24.6, "Ga": 14.9, "Bi": 25.1, "Sb": 21.7}}, "structure": {"cell": {"a": 6.85, "b": 4.168, "c": 6.978, "beta": 111.63}, "sites": [["Au", "2m", 0.2239, 0, 0.7509], ["Au", "2n", 0.21, 0.5, 0.2223], ["Ga", "1a", 0, 0, 0], ["Bi", "1e", 0.5, 0.5, 0], ["Bi", "1g", 0.5, 0, 0.5], ["Sb", "1f", 0, 0.5, 0.5]], "relaxed_in": "r²SCAN", "starting_structure": "a calculated one from the Alexandria database"}, "ground_state": {"method": "r²SCAN", "program": "our DFT code", "energy_above_hull_meV_per_atom": 60, "magnetic_order": "none"}, "run_times": {"this_property": ["Our DFT code, r²SCAN single point with Bader charges (8 atoms, 490 k-points): 15 s on 16 vCPUs (AMD EPYC)."]}}